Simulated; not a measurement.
{"formula": "Li3Ca2PaSe6", "space_group": "C2/m", "property": "refractive index and optical absorption", "method": {"name": "r²SCAN by independent particles, moved to HSE06's gap, without excitons, local fields, phonons or spin–orbit coupling", "program": "dft", "known_error": "In our tests on 54 crystals with direct gaps over 1.2 eV, it missed the refractive index measured below the gap by 3% on average, while Abbe numbers were about a quarter too high, and absorption near the edge was often only half the measured."}, "notes": ["If p, d or f levels of Pa form a band edge, spin–orbit coupling mixes them, which can brighten a weak or forbidden transition, though not one that parity forbids. r²SCAN misplaces the f levels of Pa, so the transitions from or to them are unreliable.", "The onsets share the error of HSE06's gap. In our three tests on gaps that end in an empty f level, HSE06 without spin–orbit coupling lay 0 to 1.1 eV above the measured optical gap.", "Coordinates of k are in the reciprocal axes of the conventional cell.", "The remaining notes are on the crystal's structure and ground state.", "Few compounds of Pa have been made, so a missing competing phase is likelier than usual.", "The gap in r²SCAN is typically 20 to 30% too narrow, by our tests.", "With spin–orbit coupling a gap in r²SCAN is usually too narrow, so it needn't be nearer the real one than the gap without."], "caution": "Some of these results are doubtful; see the notes after them.", "structure": {"cell": {"a": 7.121, "b": 12.389, "c": 6.872, "beta": 109.95}, "sites": [["Li", "2a", 0, 0, 0], ["Li", "4g", 0, 0.3446, 0], ["Ca", "4h", 0, 0.168, 0.5], ["Pa", "2d", 0, 0.5, 0.5], ["Se", "4i", 0.2627, 0, 0.7477], ["Se", "8j", 0.2413, 0.342, 0.7542]], "relaxed_in": "r²SCAN", "starting_structure": "a calculated one from the Alexandria database"}, "values": {"refractive_index_at_long_wavelengths": 2.36, "electronic_permittivity": 5.57, "refractive_index_at_589_nm": 2.52, "refractive_index_at_589_nm_by_polarisation": {"perpendicular to the ab plane": 2.5, "along b": 2.53, "along a": 2.53}, "birefringence_at_long_wavelengths": 0.025, "birefringence_at_589_nm": 0.024, "abbe_number": 9.9, "onset_of_direct_absorption_at_1_per_μm_eV": 2.96, "onset_above_band_gap_eV": 0.13, "onset_of_direct_absorption_at_10_per_μm_eV": 3.28, "direct_absorption_at_589_nm_per_μm": 0, "efficiency_of_an_ideal_solar_cell_0.5_μm_thick_by_direct_absorption_percent": 4.7}, "ground_state": {"method": "r²SCAN", "program": "dft", "energy_above_hull_meV_per_atom": 0, "magnetic_order": "none"}, "notes_on_the_results": {"notes": ["Every transition is moved up by 0.95 eV, which makes the least direct gap 2.91 eV, as in HSE06. The band gap in HSE06 is 2.84 eV, and without phonons nothing is absorbed between the two.", "The transition across r²SCAN's least direct gap, at a point near k = (0.28, 0.08, −0.07), is forbidden or nearly so: its Kane energy 2|p|²/m is under 0.01 eV. The first transition at that point whose mean Kane energy is 1 eV or more lies 2.43 eV higher.", "The polarisations' onsets lie close together: their spread, from where one reaches 1 per μm to where all do, is 0.04 eV.", "Up to 10 eV, the mean ε₂, smoothed by 0.1 eV, has peaks of 5.6 at 3.7 eV, 6.9 at 5.3 eV and 8.5 at 7.7 eV.", "Sunlight (AM1.5G) offers 2.8 mA/cm² above the band gap of 2.84 eV, of which a film 500 nm thick on a mirror, with no reflection at its front, absorbs 2.0 by direct transitions. With only the radiative loss of a perfect absorber with that gap, a film's efficiency would be 4.7%.", "Spin–orbit coupling, which is left out, narrows the least direct gap by 0.14 eV, and may move the onsets by as much."]}, "run_times": {"this_property": ["HSE06 single point with band energies (12 atoms, 36 k-points, bands at 7 k-points): 2.8 min on 16 vCPUs (Intel Xeon).", "r²SCAN single point with independent-particle optics (12 atoms, 4×4×4 k-mesh, 144 bands, k·p interpolation between the k-points): 2.4 min on 4 vCPUs (Intel Xeon).", "r²SCAN single point with independent-particle optics (12 atoms, 4×4×4 k-mesh, 1 k-point for the optics, 43 empty bands): 49 s on 4 vCPUs (Intel Xeon).", "Together these used 57 vCPU-minutes."]}}